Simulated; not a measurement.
{"formula": "Ca6PdGe2", "space_group": "P-62m", "property": "orbital make-up of the electronic states", "method": {"name": "r²SCAN, with Löwdin's projections of the states", "program": "our DFT code", "known_error": "In our tests on 61 crystals, our DFT code and VASP agreed within 0.05 eV on a centre and 1 point on a share nine times in ten, but another choice of orbitals often changes a share by 10 to 60% of itself, and typically moves a centre by 0.1 eV, or by 0.3 for an early metal's d and 0.7 for a metal's p."}, "notes": ["Our DFT code projects the states on free atoms' orbitals, made orthogonal by Löwdin's method, and our own script averages over energy, so counts and shares are approximate.", "A shell's centre is the mean energy of the middle 80% of its filled states, over all its element's atoms, and its marks are the means around their 10% and 90% points. Its count includes its share of the bonds, so a formally empty shell has one too.", "Energies are from the Fermi level, and states are counted down to −12 eV, or −17 for Ge 4s and Ge 4p. A shell may have gaps between its marks, so its centre is a mean and needn't be a level. Weight in a distant band can pull a mark far out, and the centre too.", "Densities of states are of both spins, and are converged to about 5%, except beside narrow peaks and in dips. Those at the Fermi level are averaged over about 0.1 eV, so beside a steep edge they take in its tail.", "The rest of the states lies in shells that aren't named, such as most elements' outer s, or in no orbital, as between the atoms. Most metals' empty p shells aren't projected on, so their neighbours' counts and shares take in part of that weight.", "The empty d shell of Ca is projected on for the shares, and not for the counts.", "The d shell of Ca is wide enough to take in part of the neighbours' states, so its weight at the Fermi level can be too high.", "The remaining notes are on the crystal's structure and ground state.", "r²SCAN can give a metal moments that are too large, or that the real one lacks, and can choose the wrong order."], "caution": "The crystal's structure or ground state is in some doubt; see the notes after the results.", "structure": {"cell": {"a": 7.956, "c": 4.55}, "sites": [["Ca", "3f", 0.418, 0, 0], ["Ca", "3g", 0.7424, 0, 0.5], ["Pd", "1a", 0, 0, 0], ["Ge", "2d", "1/3", "2/3", 0.5]], "relaxed_in": "r²SCAN", "starting_structure": "a calculated one from the Open Quantum Materials Database"}, "values": {"filled_shells": {"Pd 4d": {"electrons_per_atom": 9.7, "centre_eV": -2.91, "lower_mark_eV": -3.1, "upper_mark_eV": -2.7}, "Ge 4s": {"electrons_per_atom": 1.8, "centre_eV": -7.63, "lower_mark_eV": -8.0, "upper_mark_eV": -5.5}, "Ge 4p": {"electrons_per_atom": 4.3, "centre_eV": -1.28, "lower_mark_eV": -2.4, "upper_mark_eV": -0.3}}, "states_at_the_fermi_level_per_eV_per_atom": 0.78, "mean_states_per_eV_per_atom_in_ranges_from_the_fermi_level": {"−1.5 to 0 eV": 0.62, "−0.3 to 0 eV": 0.7, "0 to 0.3 eV": 0.31, "0 to 1.5 eV": 0.51}, "shares_at_the_fermi_level_percent": {"Ca 3d": 43, "Ge 4p": 35, "the rest": 22}, "states_at_the_fermi_level_per_eV_per_atom_of_its_element": {"Ca 3d": 0.5, "Pd 4d": 0.024, "Ge 4s": 0.013, "Ge 4p": 1.23}}, "ground_state": {"method": "r²SCAN", "program": "our DFT code", "energy_above_hull_meV_per_atom": 104, "magnetic_order": "ferrimagnetic", "kind_of_order_is_decided_in_this_method": false}, "notes_on_the_results": {"notes": ["Within 1.5 eV of the Fermi level the density of states, per eV and atom and averaged over about 0.1 eV, is highest (1.78) at the upper end of that range. Within 1.5 eV of the Fermi level it is lowest (0.14) at +0.80 eV.", "The remaining notes are on the crystal's structure and ground state.", "The magnetic order is undecided, since the lowest states are too close to rank with confidence."]}, "run_times": {"this_property": ["Our DFT code, r²SCAN single point with density of states, 4 runs (18 atoms, 800-point k-mesh for the density of states, spin-polarised): from 3.7 min (100 k-points) to 8.1 min (384 k-points) on 16 vCPUs, summing to 20 min.", "Of these, the runs added for the analysis of the shells (methods run: r²SCAN) used 2.2 vCPU-hours.", "Of these, the runs added for the analysis of the Fermi level (methods run: r²SCAN) used 3.1 vCPU-hours.", "A calculation may also rest on runs that weren't added for it."]}}